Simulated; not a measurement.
{"material": "amorphous SiO₂/largely crystalline HfO₂ with an oxide layer of 75% Gd and 25% Mg", "family": "dipole layers between amorphous silica and largely crystalline hafnia", "design": {"dopant": "Gd", "codopant": "Mg", "share": 25}, "added_cations_1e14_per_cm2": {"Gd": 5.44, "Mg": 1.81}, "method": "Learned potentials made this structure. NEP89 quenched the two films, and PET-MAD relaxed them, and then, with every mass set to 25 u, melted the middle of the stack at 5000 K, held it at 3200 K for 4.5 ps, cooled it to 1400 K in 9 ps and then to 100 K, and relaxed it. r²SCAN in VASP at 420 eV (PAW, Γ point, dipole correction) then relaxed it for up to 12 steps, towards 0.12 eV/Å. Atoms tagged 0 stayed where the potentials put them, and those tagged 2 moved as one body. A threshold shift is the vacuum step of a blank, which is the same stack with a layer of HfO₂, less this stack's. The learned potential is poor for open 4f shells, so it melted Y in place of Gd, and only the DFT relaxation tells the two apart. There Gd is trivalent, with its 4f electrons held in the core, so their levels are left out of the gap. Our DFT code has no PAW file of Eu, Gd or Yb with 4f in the core, so VASP calculated these cells. The undoped ones are our DFT code's.", "check_against_measurements": "This method missed its check: for six elements, differences between mean shifts were 0.32 V off, where 0.25 was allowed and predicting no change gives 0.44. That supports a large change's direction, and not its size. The other quantities are unchecked. Measured with Gd alone, in other stacks: about −0.35 V from a cap of unknown dose, though +0.11 V without the gate's silicon overlayer (Caraveo-Frescas et al., Applied Physics Letters, 2012).", "limits": "There is no silicon channel, gate metal or fixed charge, and the layer was put at the interface by hand. The potentials have no explicit long-range electrostatics. PET-MAD's energies favour large dipoles more than r²SCAN's do, so it probably exaggerates differences between layers. The slab's free faces can set its gap. The melt's height is fixed by an assumed volume for each oxide, which the added thickness mostly repeats.", "note": "This is one small glass. Its step scatters from glass to glass by 0.6 to 1.2 V, depending on the layer, so only the mean of many is a prediction. A state's shares are of its weight inside VASP's PAW spheres, and another division would give other shares.", "zero_of_the_shifts": "The blank only adds HfO₂ to HfO₂, which should shift nothing, yet its vacuum step lies 0.26 ± 0.05 V from that of the stack with no layer, for an unknown cause. So the zero of these shifts is unsure by about that much, and those from the blank were mostly more negative than the measured ones.", "threshold_shift_of_all_cells_V": {"mean": -0.456, "standard_error": 0.075, "cells": 126, "mean_from_the_stack_with_no_layer": -0.186}, "r2SCAN": {"vacuum_step_hafnia_less_silica_eV": -1.668, "slab_gap_eV": 3.588, "highest_filled_state_shares": {"O": 0.94, "Si": 0.01, "Hf": 0.03, "Gd": 0.03, "Mg": 0.0}, "lowest_empty_state_shares": {"O": 0.2, "Si": 0.0, "Hf": 0.8, "Gd": 0.01, "Mg": 0.0}, "threshold_shift_V": 0.051, "largest_force_left_eV_per_angstrom": 0.469, "dopants": {"Gd": {"effective_coordination_number": 4.93, "oxygen_bond_angstrom": 2.274, "share_of_its_oxygens_on_Si": 0.42, "share_of_its_oxygens_on_Hf": 0.54}, "Mg": {"effective_coordination_number": 3.66, "oxygen_bond_angstrom": 1.994, "share_of_its_oxygens_on_Si": 0.38, "share_of_its_oxygens_on_Hf": 0.5}}, "Si_O_Si_bridges": 45, "oxygens_on_one_Si": 7, "O_O_bonds": 0}, "structure_from_the_learned_potentials": {"cell_angstrom": [10.5, 10.5, 29.0], "elements": "O O O O Si O Si O O O O O Si O O Si Si Si O Si Si O O O Si O Si O O Si O O O Si O O O O O Si Si O O Si O O O O O Si Si O O O O O O Si Si O Si O O O Si Si O O Si O O Si O O Hf Hf O O O O O O O O O Hf Hf O Hf O Hf Hf Hf Hf O O Hf O Hf O O O O O O O O Hf Hf O Hf Hf Hf O O O Hf O O O O O O Hf O Hf O O O O O O Hf Hf O O O Hf O O O O Hf Hf O O O O Gd O Gd O O O Gd Gd O Gd Mg O O Mg Gd", "tags": "1011000011011110101110010000111011011111000100010111010000001110010100101121121211222112121112222122121112122222112222212112111112122121111222121111111111111111111", "positions_angstrom": [[4.865, 8.051, 10.41], [8.443, 6.073, 7.836], [8.358, 3.56, 14.573], [5.483, 10.223, 11.942], [9.724, 2.888, 8.318], [2.887, 0.908, 8.022], [4.263, 3.494, 6.99], [10.034, 6.24, 5.826], [0.969, 9.602, 9.907], [1.336, 3.534, 13.959], [4.219, 4.968, 6.323], [9.6, 6.476, 10.38], [3.782, 2.52, 10.029], [5.155, 5.505, 11.272], [9.41, 5.426, 12.902], [7.697, 0.242, 5.847], [2.691, 4.409, 14.249], [8.454, 5.959, 6.203], [7.586, 1.235, 11.467], [3.555, 5.305, 11.444], [6.739, 5.43, 11.358], [3.634, 6.554, 8.185], [2.22, 6.694, 6.02], [10.288, 0.704, 11.705], [1.938, 1.7, 6.936], [7.77, 4.581, 5.613], [6.352, 8.117, 6.107], [4.83, 7.526, 5.963], [7.508, 4.968, 9.986], [6.226, 0.627, 10.833], [7.044, 4.263, 12.471], [3.028, 2.708, 6.234], [8.915, 8.843, 9.086], [8.9, 5.501, 9.281], [8.655, 2.882, 7.13], [9.238, 1.972, 9.574], [4.422, 8.131, 13.092], [3.016, 5.456, 12.987], [2.665, 1.34, 10.348], [9.117, 1.637, 11.156], [7.491, 9.409, 8.49], [9.236, 10.458, 5.404], [0.541, 7.594, 7.921], [2.5, 10.378, 9.494], [6.641, 9.567, 5.375], [3.904, 3.24, 8.582], [10.012, 4.357, 8.952], [6.639, 10.09, 9.668], [6.643, 8.289, 7.69], [3.608, 7.536, 9.49], [8.545, 4.041, 13.057], [3.106, 8.966, 8.847], [7.672, 0.173, 7.481], [9.925, 7.999, 12.546], [0.144, 10.117, 7.688], [0.609, 8.67, 5.52], [5.844, 3.1, 6.819], [0.024, 8.908, 8.769], [0.727, 7.261, 6.321], [7.322, 1.73, 5.295], [9.145, 6.766, 11.95], [3.293, 3.742, 11.024], [2.848, 6.489, 10.557], [1.306, 0.767, 5.764], [0.179, 10.134, 6.058], [4.46, 8.965, 11.739], [0.671, 2.4, 7.736], [7.487, 6.796, 11.858], [3.73, 6.478, 6.587], [7.495, 7.1, 5.561], [5.245, 1.851, 10.368], [7.357, 3.101, 6.202], [4.796, 8.876, 16.385], [1.802, 8.467, 14.79], [7.51, 7.114, 23.277], [1.336, 3.594, 19.509], [9.571, 5.508, 16.345], [8.657, 1.864, 23.705], [4.855, 6.805, 18.656], [8.984, 3.615, 21.892], [7.742, 1.777, 19.748], [10.461, 7.086, 18.174], [3.407, 5.36, 23.702], [1.01, 3.611, 21.699], [0.971, 8.863, 23.657], [1.378, 0.126, 19.596], [9.223, 1.821, 18.234], [8.659, 8.862, 23.705], [6.618, 3.466, 19.52], [6.258, 3.616, 21.692], [3.961, 8.757, 18.262], [3.975, 1.923, 18.213], [1.313, 7.112, 19.615], [7.51, 3.614, 23.278], [3.413, 8.867, 23.701], [6.217, 8.865, 23.646], [4.849, 8.866, 22.172], [10.427, 3.632, 18.056], [10.101, 8.864, 22.183], [3.412, 1.864, 23.701], [10.407, 8.821, 20.048], [3.729, 3.614, 21.884], [7.745, 0.032, 17.78], [9.925, 1.669, 16.323], [2.57, 0.16, 17.754], [3.733, 7.115, 21.892], [10.431, 1.909, 19.994], [4.849, 1.866, 22.171], [7.513, 0.113, 23.278], [0.968, 1.866, 23.66], [10.1, 1.865, 22.184], [2.262, 3.613, 23.282], [6.573, 0.088, 19.623], [9.899, 8.884, 16.348], [8.982, 7.117, 21.886], [6.212, 5.365, 23.649], [2.262, 7.114, 23.282], [6.259, 7.113, 21.69], [1.012, 7.117, 21.698], [5.066, 3.909, 18.314], [3.732, 0.117, 21.885], [2.434, 5.387, 19.525], [2.447, 8.829, 19.705], [2.267, 0.114, 23.283], [10.409, 0.083, 18.251], [6.588, 7.232, 19.586], [7.918, 7.14, 18.049], [7.904, 3.584, 17.893], [5.176, 1.918, 19.99], [0.965, 5.368, 23.65], [5.055, 0.056, 18.316], [8.655, 5.367, 23.701], [4.846, 5.364, 22.174], [3.626, 5.366, 17.633], [6.216, 1.867, 23.645], [5.186, 8.853, 20.053], [10.325, 5.342, 20.032], [9.06, 5.386, 18.299], [4.859, 5.633, 16.08], [8.985, 0.114, 21.892], [1.011, 0.113, 21.702], [6.26, 0.113, 21.692], [9.171, 8.863, 18.266], [10.096, 5.367, 22.177], [2.628, 3.48, 17.739], [1.156, 0.56, 13.993], [2.218, 5.409, 15.509], [2.979, 9.573, 11.346], [5.835, 3.723, 15.604], [4.017, 3.556, 14.51], [10.356, 3.639, 15.684], [5.269, 1.861, 16.526], [2.479, 1.869, 19.754], [9.422, 2.97, 12.141], [1.052, 9.441, 12.562], [0.585, 7.09, 16.002], [2.564, 7.257, 17.5], [0.908, 10.454, 16.016], [0.77, 2.035, 12.847], [7.344, 5.336, 19.811], [7.724, 8.932, 19.839], [5.967, 0.001, 16.572], [3.804, 7.5, 14.982]]}, "structure_after_r2SCAN": {"cell_angstrom": [10.5, 10.5, 29.0], "elements": "O O O O Si O Si O O O O O Si O O Si Si Si O Si Si O O O Si O Si O O Si O O O Si O O O O O Si Si O O Si O O O O O Si Si O O O O O O Si Si O Si O O O Si Si O O Si O O Si O O Hf Hf O O O O O O O O O Hf Hf O Hf O Hf Hf Hf Hf O O Hf O Hf O O O O O O O O Hf Hf O Hf Hf Hf O O O Hf O O O O O O Hf O Hf O O O O O O Hf Hf O O O Hf O O O O Hf Hf O O O O Gd O Gd O O O Gd Gd O Gd Mg O O Mg Gd", "tags": "1011000011011110101110010000111011011111000100010111010000001110010100101121121211222112121112222122121112122222112222212112111112122121111222121111111111111111111", "positions_angstrom": [[4.877, 8.135, 10.213], [8.443, 6.073, 7.836], [8.309, 3.283, 14.275], [5.587, 10.194, 11.921], [9.724, 2.888, 8.318], [2.887, 0.908, 8.022], [4.263, 3.494, 6.99], [10.034, 6.24, 5.826], [0.957, 9.601, 9.921], [1.473, 3.428, 13.42], [4.219, 4.968, 6.323], [9.604, 6.47, 10.387], [3.73, 2.573, 10.025], [5.122, 5.616, 11.047], [9.294, 5.471, 12.947], [7.697, 0.242, 5.847], [2.781, 4.244, 13.952], [8.454, 5.959, 6.203], [7.596, 1.29, 11.436], [3.538, 5.413, 11.318], [6.684, 5.501, 11.261], [3.634, 6.554, 8.185], [2.22, 6.694, 6.02], [10.313, 0.806, 11.714], [1.938, 1.7, 6.936], [7.77, 4.581, 5.613], [6.352, 8.117, 6.107], [4.83, 7.526, 5.963], [7.498, 4.983, 9.947], [6.25, 0.67, 10.814], [6.921, 4.381, 12.433], [3.028, 2.708, 6.234], [8.913, 8.833, 9.09], [8.905, 5.495, 9.269], [8.655, 2.882, 7.13], [9.243, 1.895, 9.493], [4.145, 8.173, 12.797], [3.13, 5.512, 12.894], [2.469, 1.519, 10.313], [9.14, 1.703, 11.102], [7.491, 9.409, 8.49], [9.236, 10.458, 5.404], [0.541, 7.594, 7.921], [2.502, 10.401, 9.453], [6.641, 9.567, 5.375], [3.904, 3.24, 8.582], [10.012, 4.357, 8.952], [6.643, 10.135, 9.645], [6.643, 8.289, 7.69], [3.562, 7.606, 9.392], [8.456, 4.031, 12.879], [2.988, 8.968, 8.704], [7.672, 0.173, 7.481], [9.897, 7.925, 12.629], [0.144, 10.117, 7.688], [0.609, 8.67, 5.52], [5.844, 3.1, 6.819], [0.024, 8.908, 8.769], [0.727, 7.261, 6.321], [7.322, 1.73, 5.295], [9.08, 6.771, 11.924], [3.265, 3.837, 10.962], [2.779, 6.637, 10.522], [1.306, 0.767, 5.764], [0.179, 10.134, 6.058], [4.505, 9.046, 11.537], [0.671, 2.4, 7.736], [7.438, 6.867, 11.77], [3.73, 6.478, 6.587], [7.495, 7.1, 5.561], [5.139, 1.808, 10.398], [7.357, 3.101, 6.202], [4.912, 8.626, 15.946], [1.691, 8.291, 14.397], [7.707, 6.848, 22.701], [1.485, 3.336, 18.967], [9.48, 5.139, 15.817], [8.855, 1.599, 23.129], [5.034, 6.512, 18.198], [9.181, 3.35, 21.316], [7.891, 1.521, 19.256], [10.604, 6.829, 17.467], [3.604, 5.095, 23.126], [1.207, 3.346, 21.123], [1.168, 8.598, 23.082], [1.554, -0.091, 19.06], [9.333, 1.548, 17.74], [8.856, 8.597, 23.129], [6.763, 3.2, 18.97], [6.456, 3.351, 21.116], [4.153, 8.438, 17.831], [4.101, 1.65, 17.703], [1.433, 6.88, 18.952], [7.707, 3.349, 22.702], [3.61, 8.602, 23.125], [6.414, 8.6, 23.07], [5.046, 8.601, 21.596], [10.547, 3.371, 17.536], [10.298, 8.599, 21.607], [3.61, 1.599, 23.125], [10.554, 8.473, 19.475], [3.926, 3.349, 21.308], [7.866, -0.18, 17.274], [10.01, 1.375, 15.853], [2.685, 0.028, 17.253], [3.931, 6.849, 21.316], [10.601, 1.65, 19.446], [5.046, 1.601, 21.595], [7.71, -0.153, 22.702], [1.166, 1.6, 23.084], [10.298, 1.6, 21.608], [2.46, 3.347, 22.706], [6.724, -0.151, 19.076], [9.787, 8.703, 15.788], [9.179, 6.852, 21.311], [6.41, 5.1, 23.073], [2.46, 6.849, 22.706], [6.457, 6.847, 21.114], [1.209, 6.852, 21.122], [5.192, 3.659, 17.773], [3.93, -0.148, 21.309], [2.547, 5.13, 18.982], [2.59, 8.618, 19.169], [2.465, -0.152, 22.707], [10.529, -0.208, 17.779], [6.776, 6.958, 19.05], [8.07, 6.876, 17.512], [8.031, 3.28, 17.385], [5.348, 1.666, 19.442], [1.162, 5.103, 23.074], [5.157, -0.207, 17.847], [8.852, 5.102, 23.125], [5.044, 5.098, 21.598], [3.708, 5.099, 17.165], [6.414, 1.602, 23.069], [5.392, 8.578, 19.527], [10.494, 5.129, 19.455], [9.188, 5.109, 17.772], [4.914, 5.438, 15.622], [9.183, -0.151, 21.316], [1.208, -0.152, 21.126], [6.458, -0.152, 21.116], [9.292, 8.583, 17.75], [10.294, 5.102, 21.601], [2.749, 3.191, 17.247], [1.584, 0.442, 13.638], [2.214, 5.129, 15.247], [3.134, 9.841, 11.019], [5.98, 3.508, 15.207], [4.067, 3.336, 14.13], [10.498, 3.325, 15.186], [5.342, 1.586, 16.05], [2.64, 1.631, 19.281], [9.298, 3.205, 11.775], [1.201, 9.302, 12.382], [0.081, 6.896, 15.029], [2.798, 7.036, 17.095], [1.02, 10.193, 15.621], [1.405, 1.839, 12.308], [7.516, 5.064, 19.243], [7.88, 8.682, 19.277], [6.074, -0.244, 16.095], [3.689, 7.275, 14.684]]}, "run_times": ["melt and quench of 2 cells with the learned potential PET-MAD, 64 runs (163 atoms): 2,871 to 4,697 s each on 4 vCPUs (AMD EPYC).", "r²SCAN relaxation in VASP, 126 runs (163 atoms): 988 to 4,144 s each on 16 vCPUs (AMD EPYC, Intel Xeon).", "HSE06 single point in VASP, 4 runs (163 atoms): 1,244 to 1,640 s each on 16 vCPUs (AMD EPYC, Intel Xeon)."]}